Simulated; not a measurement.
{"formula": "Cs4YNp3S8", "space_group": "R-3m", "property": "band gap", "method": {"name": "HSE06, without phonons or spin–orbit coupling", "program": "dft", "known_error": "We have no test on such magnets, and in our tests on four magnetic dioxides of actinides HSE06 missed the measured gap by 0.3 eV on average."}, "notes": ["Whether the gap is direct is left open, since the calculated cell is nearly 4 copies of a smaller one, whose bands it folds together.", "HSE06 with spin–orbit coupling isn't set up here for magnets.", "Spin–orbit coupling, which is left out, splits a partly filled f shell, and may change this gap markedly.", "The remaining notes are on the crystal's structure and ground state.", "A partly filled 5f shell has several states in r²SCAN, and a calculation can end in one that is up to 0.1 eV per atom above the lowest, with another gap and another ranking of the magnetic orders.", "The ground state's moments on neptunium are the spins alone, without the orbital moments that spin–orbit coupling brings. The real moments on neptunium, and their order, may be quite different, or they may vanish.", "r²SCAN puts the filled 5f levels of neptunium too high and the empty ones too low, so the real gap may be much wider than r²SCAN's.", "The ground state's two gaps alone don't show whether spin–orbit coupling has inverted the bands.", "r²SCAN+rVV10 can choose the wrong magnetic order, or give one to a crystal that really has none."], "caution": "The crystal's structure or ground state is in some doubt; see the notes after the results.", "structure": {"cell": {"a": 8.313, "c": 24.036}, "sites": [["Cs", "3a", 0, 0, 0], ["Cs", "9e", 0.5, 0, 0], ["Y", "3b", 0, 0, 0.5], ["Np", "9d", 0.5, 0, 0.5], ["S", "6c", 0, 0, 0.2284], ["S", "18h", 0.1637, 0.8363, 0.5615]], "relaxed_in": "r²SCAN+rVV10", "starting_structure": "a calculated one from the Alexandria database"}, "values": {"band_gap_eV": 1.32, "gap_type": null, "least_direct_gap_eV": null, "band_gap_with_spin_orbit_eV": null}, "ground_state": {"method": "r²SCAN+rVV10", "program": "dft", "energy_above_hull_meV_per_atom": 0, "band_gap_eV": 0.42, "band_gap_with_spin_orbit_eV": 0.17, "magnetic_order": "ferromagnetic", "kind_of_order_is_decided_in_this_method": false}, "notes_on_the_results": {"notes": ["The remaining notes are on the crystal's structure and ground state.", "The magnetic order is undecided, since the lowest states are too close to rank with confidence.", "The gap depends on the order: in r²SCAN+rVV10 and on the same k-points, another state, with opposed spins and no net moment, has a gap that is 0.13 eV wider.", "A run with spin–orbit coupling can settle in several states, so it was started both afresh and from the saved density of a run without the coupling. The start from the density gives the values with the coupling, since it ended 20 meV per Np atom below the fresh start, which had a gap of 0.07 eV. These starts can't rule out a still lower state. Each run that read the density was on the DFT code, and its time includes a repeat of the run that saved it."]}, "run_times": {"this_property": ["HSE06 single point with band energies, 2 runs (16 atoms, 16 k-points, bands at 2 k-points, spin-polarised): 5.6 to 8.9 min each on 16 vCPUs (Intel Xeon).", "PBEsol+U single point, 2 runs (16 atoms, 9 k-points, spin-polarised): 23 s to 5.6 min each on 4 vCPUs (Intel Xeon).", "PBEsol+U search for the lowest filling of the orbitals (16 atoms, 9 k-points, spin-polarised, light settings): 2.3 min on 4 vCPUs (Intel Xeon).", "Together these used 4.4 vCPU-hours."]}}